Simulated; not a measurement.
{"formula": "Li2AgF4", "space_group": "C2/c", "property": "effective masses", "method": {"name": "r²SCAN without spin–orbit coupling or phonons, as the bare bands' conductivity masses, averaged over each edge's carriers at 300 K", "program": "The DFT code and BoltzTraP2 26.3.1"}, "notes": ["A carrier's mass is the harmonic mean over directions.", "The distance to the next band is the least at one k-point, among the states within 0.1 eV of the edge.", "The moments are held in their order, which a real crystal may have lost at 300 K. Another order, even of nearly the same energy, can halve or double a heavy mass.", "Values are capped at 50 mₑ. A heavier mass is only rough, and the interpolation's noise can make it far too light.", "The remaining notes are on the crystal's structure and ground state.", "r²SCAN can choose the wrong magnetic order, or give one to a crystal that really has none."], "caution": "Some of these results are doubtful; see the notes after them.", "values": {"electron_mass_mₑ": "over 50", "electron_masses_by_direction_mₑ": {"at 3° from c": "over 50", "at 3° from the normal to the bc plane": "over 50", "along b": "over 50"}, "electron_density_of_states_mass_mₑ": 32, "effective_density_of_conduction_states_at_300_K_per_cm3": 4.5e+21, "distance_to_the_next_conduction_band_of_its_spin_eV": 0.0, "hole_mass_mₑ": "over 50", "hole_masses_by_direction_mₑ": {"at 26° from c": 32, "at 16° from [101]": "over 50", "along b": "over 50"}, "hole_density_of_states_mass_mₑ": 24, "effective_density_of_valence_states_at_300_K_per_cm3": 2.9e+21, "distance_to_the_next_valence_band_of_its_spin_eV": 0.0}, "structure": {"cell": {"a": 11.107, "b": 5.766, "c": 4.976, "beta": 106.55}, "sites": [["Li", "4e", 0, 0.1275, 0.25], ["Li", "4e", 0, 0.6173, 0.25], ["Ag", "4c", 0.25, 0.25, 0], ["F", "8f", 0.1025, 0.3748, 0.1439], ["F", "8f", 0.1059, 0.123, 0.6622]], "relaxed_in": "r²SCAN", "starting_structure": "a calculated one from the Materials Project"}, "ground_state": {"method": "r²SCAN", "program": "dft", "energy_above_hull_meV_per_atom": 33, "magnetic_order": "antiferromagnetic"}, "notes_on_the_results": {"notes": ["Electrons: 52 mₑ at 3° from c, 130 at 3° from the normal to the bc plane and 200 along b, with a harmonic mean of 93. Their density-of-states mass, with all bands and valleys, is 31.9 mₑ. At the edge's own wavevector, the next band of its spin lies 0.03 eV higher. Among the states within 0.1 eV of the edge, that vertical distance falls to zero.", "Holes: 32.2 mₑ at 26° from c, 67 at 16° from [101] and 210 along b, with a harmonic mean of 59. Their density-of-states mass, with all bands and valleys, is 23.5 mₑ. At the edge's own wavevector, the next band of its spin lies 0.04 eV lower. Among the states within 0.1 eV of the edge, that vertical distance falls to zero.", "The gap of these bands, 1.36 eV, is well under HSE06's, 3.11, so their edges may be other states than the real ones, or have other shapes.", "The magnetic cell is twice as large as the crystal's primitive cell. That folds the bands, so the next band can be the same one, brought from another wavevector.", "The interpolation failed our checks on a uniform k-mesh of 168 points, so these masses are from one of 504, with any finer points near the band edges.", "The remaining notes are on the crystal's structure and ground state.", "Without a U, the gap in r²SCAN of a compound with moments on an open d shell can be several times too narrow."], "on_the_method": {"known_error": "We have no test on magnets or on bands as narrow as its electrons' and holes', whose masses depend strongly on the functional, and whose real carriers often hop as small polarons."}}, "run_times": {"this_property": ["r²SCAN single point with band energies, 10 runs (28 atoms, 144 k-points, spin-polarised): from 7 s (bands at 1 k-point) to 1.9 min (bands at 320 k-points) on 16 vCPUs, summing to 10 min.", "BoltzTraP2, band interpolation and Boltzmann transport, 2 runs (28 atoms, 8 bands): 3 s (67 irreducible k-points) and 4 s (265 irreducible k-points) on 4 vCPUs (AMD EPYC).", "Together these used 2.8 vCPU-hours."]}}